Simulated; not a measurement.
{"series": "Capture at the (-1/-2) level of C on a cation's site, in several hosts", "what_changes": "the host", "about": "These values are gathered from the members' own records, and the series may have further members that aren't given here. A pair of members is compared in the methods that have both. The methods disagree on it if two put it in opposite orders, each by more than any stated margin, and it's otherwise too close to tell if one is within that margin. Signs are counted likewise. A percentage is null where the mean size is within the margin. Agreement between methods doesn't show that they're right.", "quantities": [{"quantity": "the level above the valence band, in eV", "methods_and_checks": ["DFT, in supercells of 120 to 224 sites, with the screened hybrid HSE06, r²SCAN with 1/ε∞ of exact exchange (DD-r²SCAN), the middle-range hybrid HISS and plain r²SCAN. Each has its own band edges and its own curves, along the line between the two charges' minima. A small v is a vacancy. HSE06's levels passed their lab check, missing 55 measured ones, mostly in Si, Ge and GaN, by 0.13 eV on average (10% of the gap), while HISS's and r²SCAN's failed it. HSE06's differences within a host missed by 0.14 eV, nearly their own mean size, its only three in oxides were about 0.4 eV too shallow, and no gate oxide or silicon nitride was checked."], "members": [{"member": "C_La in hexagonal La₂O₃", "note": "-1 is never the stable charge. -2 is never the stable charge. Its own record has further notes. In C_La(-1), C has left its site. In C_La(-2), C has left its site."}, {"member": "C_Al in wurtzite AlN", "note": "-2 is never the stable charge. Its own record has further notes. In C_Al(-2), C has left its site.", "HSE06": 5.12, "DD-r²SCAN": 5.37, "HISS": 5.46, "r²SCAN": 4.39}, {"member": "C_Si in β-Si₃N₄", "note": "-1 is never the stable charge.", "HSE06": 4.19, "DD-r²SCAN": 4.89, "r²SCAN": 3.63}, {"member": "C_Si in α-quartz SiO₂", "note": "-1 is never the stable charge. Its own record has further notes. In C_Si(-1), C has left its site. In C_Si(-2), C has left its site. The search for starts, in HSE06 or r²SCAN, met a state well under its own lowest C_Si(-2), at this charge or another, in which the host had rearranged further or another defect had formed. That state wasn't taken as a start."}]}, {"quantity": "the mean of the two charges' relaxation energies, in eV", "methods_and_checks": ["DFT, in supercells of 120 to 224 sites, with the screened hybrid HSE06, r²SCAN with 1/ε∞ of exact exchange (DD-r²SCAN), the middle-range hybrid HISS and plain r²SCAN. Each has its own band edges and its own curves, along the line between the two charges' minima. A small v is a vacancy. These missed their lab check: 20 in HSE06, mostly in GaN, were too large by 0.17 eV on average (53% of their mean), as an offset and not a factor, though changes within a host were good to 28%."], "members": [{"member": "C_La in hexagonal La₂O₃", "note": "-1 is never the stable charge. -2 is never the stable charge. Its own record has further notes. In C_La(-1), C has left its site. In C_La(-2), C has left its site. HSE06's, HISS's and r²SCAN's rest on an extended curve."}, {"member": "C_Al in wurtzite AlN", "note": "-2 is never the stable charge. Its own record has further notes. In C_Al(-2), C has left its site. HSE06's, DD-r²SCAN's, HISS's and r²SCAN's rest on an extended curve.", "DD-r²SCAN": 2.26, "HISS": 2.38, "r²SCAN": 1.91}, {"member": "C_Si in β-Si₃N₄", "note": "-1 is never the stable charge.", "HSE06": 1.78, "DD-r²SCAN": 1.95, "HISS": 1.96, "r²SCAN": 1.77}, {"member": "C_Si in α-quartz SiO₂", "note": "-1 is never the stable charge. Its own record has further notes. In C_Si(-1), C has left its site. In C_Si(-2), C has left its site."}]}, {"quantity": "the classical barrier to capturing an electron, in eV, where the level is in the gap and the curves give one under 2.5", "methods_and_checks": ["DFT, in supercells of 120 to 224 sites, with the screened hybrid HSE06, r²SCAN with 1/ε∞ of exact exchange (DD-r²SCAN), the middle-range hybrid HISS and plain r²SCAN. Each has its own band edges and its own curves, along the line between the two charges' minima. A small v is a vacancy. These missed their lab check: half of 16 in HSE06 were 0.12 to 2.3 eV where the measured activation energy is under 0.09, so a high one doesn't show that the real capture is slow."], "members": [{"member": "C_La in hexagonal La₂O₃", "note": "-1 is never the stable charge. -2 is never the stable charge. Its own record has further notes. In C_La(-1), C has left its site. In C_La(-2), C has left its site. HSE06's, HISS's and r²SCAN's rest on an extended curve.", "DD-r²SCAN": 0.0}, {"member": "C_Al in wurtzite AlN", "note": "-2 is never the stable charge. Its own record has further notes. In C_Al(-2), C has left its site."}, {"member": "C_Si in β-Si₃N₄", "note": "-1 is never the stable charge.", "HSE06": 0.0, "HISS": 0.0, "r²SCAN": 0.02}, {"member": "C_Si in α-quartz SiO₂", "note": "-1 is never the stable charge. Its own record has further notes. In C_Si(-1), C has left its site. In C_Si(-2), C has left its site."}]}, {"quantity": "the classical barrier to capturing a hole, in eV, where the level is in the gap and the curves give one under 2.5", "methods_and_checks": ["DFT, in supercells of 120 to 224 sites, with the screened hybrid HSE06, r²SCAN with 1/ε∞ of exact exchange (DD-r²SCAN), the middle-range hybrid HISS and plain r²SCAN. Each has its own band edges and its own curves, along the line between the two charges' minima. A small v is a vacancy. These missed their lab check: half of 16 in HSE06 were 0.12 to 2.3 eV where the measured activation energy is under 0.09, so a high one doesn't show that the real capture is slow."], "members": [{"member": "C_La in hexagonal La₂O₃", "note": "-1 is never the stable charge. -2 is never the stable charge. Its own record has further notes. In C_La(-1), C has left its site. In C_La(-2), C has left its site."}, {"member": "C_Al in wurtzite AlN", "note": "-2 is never the stable charge. Its own record has further notes. In C_Al(-2), C has left its site. HSE06's is not found, as the level stops moving."}, {"member": "C_Si in β-Si₃N₄", "note": "-1 is never the stable charge. HSE06's, DD-r²SCAN's, HISS's and r²SCAN's rest on an extended curve."}, {"member": "C_Si in α-quartz SiO₂", "note": "-1 is never the stable charge. Its own record has further notes. In C_Si(-1), C has left its site. In C_Si(-2), C has left its site. HSE06's is over 2.5."}]}]}